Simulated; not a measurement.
{"formula": "Fe4AuAl5", "space_group": "P4/mmm", "property": "altermagnetism and spin splitting", "method": {"name": "r²SCAN", "program": "dft", "known_error": "Its classing of a given order agreed with a second analysis for all 137 antiferromagnets in our tests, so it is as sure as the calculated order and structure."}, "notes": ["The values leave out spin–orbit coupling.", "The remaining notes are on the crystal's structure and ground state.", "r²SCAN puts the magnetic metals Cr, Fe and Co too low in energy beside many of their compounds, so one that has been made can seem unstable, most of all where that element is among its competing phases.", "r²SCAN can give a metal moments that are too large, or that the real one lacks, and can choose the wrong order."], "values": {"is_altermagnet": false, "largest_spin_moment_within_a_sphere_μB": 2.17}, "structure": {"cell": {"a": 3, "c": 14.44}, "sites": [["Fe", "2g", 0, 0, 0.2119], ["Fe", "2g", 0, 0, 0.4095], ["Au", "1a", 0, 0, 0], ["Al", "1d", 0.5, 0.5, 0.5], ["Al", "2h", 0.5, 0.5, 0.1211], ["Al", "2h", 0.5, 0.5, 0.3075]], "relaxed_in": "r²SCAN", "starting_structure": "a calculated one from the Alexandria database"}, "ground_state": {"method": "r²SCAN", "program": "dft", "energy_above_hull_meV_per_atom": 87, "magnetic_order": "antiferromagnetic"}, "notes_on_the_results": {"notes": ["In the calculated order, spins are parallel out to 2.85 Å, and opposed in all of the Fe1–Fe1 pairs at 3.00 Å and in all of the Fe2–Fe2 pairs at 3.00 Å. An element's sites are numbered as they come in the structure. The real crystal's pattern can be another.", "It isn't an altermagnet, since a translation takes one spin's atoms to the other's, which makes the two spins' bands the same at every k-point. None of the orders that were searched is one."]}}